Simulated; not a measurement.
{"formula": "CuAlW2O8", "space_group": "P2/c", "property": "elastic stiffness", "method": {"name": "r²SCAN, from the stresses under strains of about 1% with the atoms relaxed, at 0 K", "program": "dft", "known_error": "In our tests of r²SCAN on semiconductors and insulators without moments, the bulk modulus was typically 6% from the measured one (167 crystals), and the shear modulus 4%, mostly too high (57)."}, "notes": ["The constants are the independent ones, in Voigt's notation, with x along a and y in the plane of a and b.", "The first three moduli are a polycrystal's, as Hill's means of Reuss's and Voigt's bounds, and they give the sound speeds and the Debye temperature. The hydrostatic bulk modulus is a single crystal's, in the limit of zero pressure. The minimum conductivity is Cahill's estimate of what vibrations alone would carry in the same solid fully disordered, at high temperature, and isn't the crystal's.", "An elastically stable crystal can still have unstable vibrations.", "The values leave out spin–orbit coupling.", "The remaining notes are on the crystal's structure and ground state.", "r²SCAN binds monovalent Cu in oxides too weakly against divalent Cu and the metal, by about 0.1 eV for each Cu atom in our test against measurement. So it makes Cu₂O unstable against CuO and Cu, though the real one is stable.", "r²SCAN puts Cu's and Ag's filled d levels too high, so such a compound's gap is typically 0.8 to 1.5 eV too narrow, and can close."], "values": {"bulk_modulus_GPa": 189, "shear_modulus_GPa": 79.6, "young_modulus_GPa": 209, "poisson_ratio": 0.32, "elastically_stable": true, "elastic_constants_GPa": {"C11": 321, "C12": 136, "C13": 136, "C22": 293, "C23": 141, "C33": 277, "C44": 66.8, "C55": 93.7, "C66": 82.3, "C15": -5.8, "C25": -17.6, "C35": -15.8, "C46": -3.3}, "density_g_per_cm3": 7.82, "hydrostatic_bulk_modulus_GPa": 188, "bulk_modulus_bounds_GPa": [188, 191], "shear_modulus_bounds_GPa": [78.8, 80.4], "universal_anisotropy_index": 0.12, "bulk_over_shear_modulus": 2.38, "young_moduli_along_x_y_z_GPa": [234, 202, 189], "linear_compressibilities_along_x_y_z_per_TPa": [1.54, 1.79, 1.99], "longitudinal_sound_speed_km_per_s": 6.15, "transverse_sound_speed_km_per_s": 3.19, "mean_sound_speed_km_per_s": 3.57, "debye_temperature_K": 487, "minimum_lattice_thermal_conductivity_W_per_m_K": 1.5}, "structure": {"cell": {"a": 4.919, "b": 5.613, "c": 10.245, "beta": 118.39}, "sites": [["Cu", "2e", 0, 0.1536, 0.25], ["Al", "2f", 0.5, 0.8307, 0.25], ["W", "4g", 0.2629, 0.3211, 0.006], ["O", "4g", 0.1929, 0.3865, 0.6111], ["O", "4g", 0.2469, 0.0948, 0.1272], ["O", "4g", 0.2894, 0.1475, 0.8626], ["O", "4g", 0.3213, 0.3861, 0.3845]], "relaxed_in": "r²SCAN", "starting_structure": "a calculated one from the Materials Project"}, "ground_state": {"method": "r²SCAN", "program": "dft", "energy_above_hull_meV_per_atom": 37, "magnetic_order": "none"}, "run_times": {"this_property": ["r²SCAN relaxation in a fixed cell for the elastic constants, 9 runs (24 atoms, 200 k-points): from 23 s to 2.5 min (both of those: 6 steps) on 16 vCPUs, summing to 9.3 min."]}}